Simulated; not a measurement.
{"formula": "Ca3Al2N4", "space_group": "P2_1/c", "property": "band gap under pressure", "method": {"name": "r²SCAN, from cells of slightly less and more volume with the shape and atoms relaxed, at 0 K", "program": "dft", "known_error": "In our tests of r²SCAN on nine mostly stiff crystals without moments, the gap's dE/d ln V was on average 1.0 eV from the measured one and its dE/dP 7 meV per GPa, though a soft crystal's error per GPa can be many times that."}, "notes": ["The remaining notes are on the crystal's structure and ground state.", "The gap in r²SCAN is typically 20 to 30% too narrow, by our tests."], "values": {"gap_slope_with_pressure_meV_per_GPa": 57.0, "gap_slope_with_log_volume_eV": -6.38, "least_direct_gap_slope_with_log_volume_eV": -5.71, "hydrostatic_bulk_modulus_GPa": 112}, "structure": {"cell": {"a": 9.542, "b": 5.779, "c": 9.525, "beta": 111.7}, "sites": [["Ca", "4e", 0.0345, 0.1532, 0.1709], ["Ca", "4e", 0.3173, 0.6199, 0.8994], ["Ca", "4e", 0.4493, 0.0954, 0.8154], ["Al", "4e", 0.1192, 0.6107, 0.1086], ["Al", "4e", 0.2414, 0.1428, 0.9886], ["N", "4e", 0.1011, 0.1017, 0.4482], ["N", "4e", 0.1994, 0.011, 0.7981], ["N", "4e", 0.2032, 0.5983, 0.6056], ["N", "4e", 0.4384, 0.2383, 0.5632]], "relaxed_in": "r²SCAN", "starting_structure": "a measured one from the Crystallography Open Database"}, "ground_state": {"method": "r²SCAN", "program": "dft", "energy_above_hull_meV_per_atom": 0, "band_gap_eV": 2.85, "magnetic_order": "none"}, "notes_on_the_results": {"notes": ["With 2% less and more volume (steps of 0.02 in ln V), and the shape and atoms relaxed, the pressure changes by +2.32 and −2.16 GPa, which is a bulk modulus of 112 GPa. Each 1% of volume changes a by 0.34%, b by 0.41% and c by 0.25%, and the angles too.", "The r²SCAN gap changes by +129 meV when squeezed and by −126 meV when stretched, so dE/d ln V is −6.38 eV and dE/dP is 57.0 meV per GPa.", "The least direct gap changes by +117 meV when squeezed and by −112 meV when stretched, so its dE/d ln V is −5.71 eV and its dE/dP is 51.1 meV per GPa."]}, "run_times": {"this_property": ["r²SCAN relaxation in a fixed cell, 7 runs (36 atoms, 96 k-points): from 30 s (2 steps) to 45 s (5 steps) on 16 vCPUs (AMD EPYC), summing to 4.5 min.", "r²SCAN single point with band energies, 3 runs (36 atoms, 24 k-points, bands at 73 k-points): 19 to 32 s each on 16 vCPUs (AMD EPYC), summing to 77 s.", "Together these used 92 vCPU-minutes."]}}